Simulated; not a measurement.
{"formula": "Sr3Al2Bi4", "space_group": "C2/c", "property": "orbital make-up of the electronic states", "method": {"name": "r²SCAN+rVV10, with Löwdin's projections of the states", "program": "our DFT code", "known_error": "In our tests on 61 crystals, our DFT code and VASP agreed within 0.05 eV on a centre and 1 point on a share nine times in ten, but another choice of orbitals often changes a share by 10 to 60% of itself, and typically moves a centre by 0.1 eV, or by 0.3 for an early metal's d and 0.7 for a metal's p."}, "notes": ["Our DFT code projects the states on free atoms' orbitals, made orthogonal by Löwdin's method, and our own script averages over energy, so counts and shares are approximate.", "A shell's centre is the mean energy of the middle 80% of its filled states, over all its element's atoms, and its marks are the means around their 10% and 90% points. Its count includes its share of the bonds, so a formally empty shell has one too.", "Energies are from the valence-band top, and states are counted down to −17 eV. A shell may have gaps between its marks, so its centre is a mean and needn't be a level. Weight in a distant band can pull a mark far out, and the centre too.", "The shares of the highest filled and the lowest empty state are means over any states that are degenerate with them. Those within 0.3 eV can differ, since a flatter band nearby can outweigh that state.", "The rest of the states lies in shells that aren't named, such as most elements' outer s, or in no orbital, as between the atoms. At the lowest empty state it is so large that the named shells are a poor description. Most metals' empty p shells aren't projected on, so their neighbours' counts and shares take in part of that weight.", "The empty d shell of Sr is projected on for the shares, and not for the counts.", "The d shell of Sr is wide enough to take in part of the neighbours' states, so its weight in the filled states can be too high.", "These states are calculated without spin–orbit coupling, which would split Bi 6p, and could mix or swap the make-up of the band edges.", "The remaining notes are on the crystal's structure and ground state.", "The ground state's two gaps alone don't show whether spin–orbit coupling has inverted the bands.", "Without spin–orbit coupling, the gap in r²SCAN+rVV10 of a compound of Pb, Bi or Po can be far wider than the real one, as it is in PbTe and Bi₂Te₃.", "With spin–orbit coupling a gap in r²SCAN+rVV10 is usually too narrow, unless the bands are inverted, so it needn't be nearer the real one than the gap without."], "values": {"filled_shells": {"Al 3p": {"electrons_per_atom": 1.9, "centre_eV": null, "lower_mark_eV": null, "upper_mark_eV": -1.6}, "Bi 6s": {"electrons_per_atom": 1.7, "centre_eV": -11.03, "lower_mark_eV": -11.6, "upper_mark_eV": -8.2}, "Bi 6p": {"electrons_per_atom": 4.3, "centre_eV": -2.27, "lower_mark_eV": -4.7, "upper_mark_eV": -1.0}}, "shares_within_0.3_eV_of_the_valence_band_top_percent": {"Bi 6p": 86, "Sr 4d": 6, "Al 3p": 3, "Bi 6s": 1, "the rest": 4}, "shares_within_0.3_eV_of_the_conduction_band_bottom_percent": {"Sr 4d": 37, "Bi 6p": 15, "Al 3p": 9, "Bi 6s": 3, "the rest": 36}, "shares_of_the_highest_filled_state_percent": {"Bi 6p": 93, "Sr 4d": 2, "Al 3p": 1, "the rest": 4}, "shares_of_the_lowest_empty_state_percent": {"Sr 4d": 35, "Bi 6p": 11, "Al 3p": 8, "Bi 6s": 5, "the rest": 40}}, "structure": {"cell": {"a": 14.705, "b": 11.455, "c": 7.319, "beta": 91.61}, "sites": [["Sr", "4e", 0, 0.1002, 0.25], ["Sr", "8f", 0.1235, 0.375, 0.9766], ["Al", "8f", 0.2059, 0.1229, 0.5804], ["Bi", "8f", 0.1111, 0.3278, 0.4783], ["Bi", "8f", 0.1542, 0.0889, 0.9329]], "relaxed_in": "r²SCAN+rVV10", "starting_structure": "a calculated one from the Alexandria database"}, "ground_state": {"method": "r²SCAN+rVV10", "program": "our DFT code", "energy_above_hull_meV_per_atom": 13, "magnetic_order": "none"}, "notes_on_the_results": {"notes": ["Part of Al 3p lies far down, among the s bands, which pull its lower mark down to −11.0 eV, and can pull its centre too, which comes out at −4.34 eV, so neither is given as a value."]}, "run_times": {"this_property": ["Our DFT code, r²SCAN+rVV10 single point with density of states, 2 runs (18 atoms, 4×4×4 k-mesh, 288-point k-mesh for the density of states): 68 to 71 s each on 16 vCPUs (AMD EPYC).", "Of these, the runs added for the analysis of the shells (methods run: r²SCAN+rVV10) used 18 vCPU-minutes.", "Of these, the runs added for the analysis of the band edges (methods run: r²SCAN+rVV10) used 19 vCPU-minutes.", "A calculation may also rest on runs that weren't added for it."]}}